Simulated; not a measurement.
{"formula": "LiRu2O4", "space_group": "Pnma", "property": "relaxed structure and formation energy", "method": {"name": "r²SCAN", "program": "dft", "known_error": "On oxides and halides in our tests, it missed measured formation enthalpies by 0.07 eV per atom and volumes by 1% on average. Its competing phases and elements may have used any of our builds. Put on one zero, their energies agreed within 0.13 meV per atom in nine of ten, but about one magnetic run in fifty ended in another state."}, "notes": ["The hull is built from a list of measured and predicted phases of these elements, in the same method. Most of those were relaxed by a learned potential and then loosely by DFT, which in a few left the potential's cell as it was.", "In our tests the cohesive energies of 22 transition metals missed by 0.4 eV per atom on average, and a compound carries its elements' errors in proportion.", "The states at the Fermi level are averaged over about 0.1 eV.", "A label such as Ru1 counts that element's sites, in the structure's order.", "The formation energy is relative to bcc Li, hcp Ru and O₂ molecules.", "Without a U, r²SCAN can turn an insulating oxide or halide with moments into a metal.", "The calculation leaves out spin–orbit coupling, which is strong on Ru, and can change or remove the moments, and with them the order and any gap.", "r²SCAN can give a metal moments that are too large, or that the real one lacks, and can choose the wrong order."], "caution": "Some of these results are doubtful; see the notes after them.", "structure": {"cell": {"a": 9.257, "b": 2.752, "c": 11.114}, "sites": [["Li", "4c", 0.2508, 0.25, 0.1061], ["Ru", "4c", 0.0602, 0.25, 0.3812], ["Ru", "4c", 0.0836, 0.25, 0.8931], ["O", "4c", 0.0931, 0.25, 0.5633], ["O", "4c", 0.2913, 0.25, 0.8401], ["O", "4c", 0.3828, 0.25, 0.5296], ["O", "4c", 0.4736, 0.25, 0.277]], "relaxed_in": "r²SCAN", "before_relaxation": {"source": "a calculated one from the Materials Project", "space_group": "Pnma", "cell": {"a": 9.369, "b": 2.772, "c": 11.095}, "sites": [["Li", "4c", 0.2445, 0.25, 0.1327], ["Ru", "4c", 0.0566, 0.25, 0.3798], ["Ru", "4c", 0.0908, 0.25, 0.8957], ["O", "4c", 0.0947, 0.25, 0.5621], ["O", "4c", 0.2956, 0.25, 0.8319], ["O", "4c", 0.3851, 0.25, 0.5354], ["O", "4c", 0.4636, 0.25, 0.2775]]}}, "values": {"formation_energy_eV_per_atom": -1.301, "energy_above_hull_meV_per_atom": 74, "cohesive_energy_eV_per_atom": 4.95, "band_gap_eV": 0.0, "states_at_fermi_level_per_eV_per_atom": 0.33, "unenhanced_sommerfeld_coefficient_mJ_per_K2_per_mol_of_atoms": 0.77, "density_g_per_cm3": 6.41, "volume_Å3_per_atom": 10.11, "magnetic_order": "antiferromagnetic", "kind_of_order_is_decided_in_this_method": false, "net_moment_μB_per_formula_unit": 0.0, "dimensions_of_bonding": 3, "is_polar": false, "nearest_neighbours_Å": {"Ru–O": 1.93, "Li–O": 2.04}, "neighbours": {"Li": "6 O (4 at 2.04 to 2.05 and 2 at 2.80 to 2.88 Å) and 2 Li at 2.75 Å [3 more O at 2.97 to 2.98 Å]", "Ru1 and Ru2": "6 O at 1.93 to 2.07 Å [RuO₆ octahedron, angles 79 to 97°]", "O1 and O3": "3 Ru at 2.05 to 2.07 Å and 2 Li at 2.04 to 2.05 Å", "O2": "3 Ru (2 at 2.00 and 1 at 2.01 Å)", "O4": "3 Ru (1 at 1.93 and 2 at 1.96 Å) and 2 Li at 2.80 and 2.88 Å"}, "shortest_distances_of_other_pairs_Å": {"Ru–Ru": 2.75, "Li–Ru": 2.83}, "lowest_mixture_of_other_formulas": [{"formula": "RuO2", "space_group": "P4_2/mnm", "share_of_atoms": 0.536, "formation_energy_eV_per_atom": -1.193, "structure_is_from": "the Materials Project"}, {"formula": "Li2RuO3", "space_group": "C2/m", "share_of_atoms": 0.429, "formation_energy_eV_per_atom": -1.718, "structure_is_from": "OQMD"}, {"formula": "Ru", "share_of_atoms": 0.036}], "energy_above_that_mixture_meV_per_atom": 74}, "notes_on_the_results": {"notes": ["DFT reaches this structure both by itself and after a learned potential has taken the relaxation's first steps. No distortion of lower symmetry was looked for, except any that an order of spins or orbitals brings, so the crystal may be unstable against one.", "Through its 6 O, Li shares a face with 1 Ru, edges with 2 Li and 3 Ru, and corners with 2 Li (Li–O–Li 164°) and 9 Ru. Through its 6 O, Ru1 shares a face with 1 Li, edges with 4 Ru, and corners with 5 Li and 4 Ru (Ru–O–Ru 126 to 135°). Through its 6 O, Ru2 shares edges with 3 Li and 4 Ru, and corners with 4 Li and 4 Ru (Ru–O–Ru 126 to 135°).", "Another structure of this formula, one built by analogy with a form of LiFe₂O₄, in space group P6_3mc, lies 46 meV per atom below the crystal. That structure has a formation energy of −1.347 eV per atom and 10.1 Å³ per atom, and is listed with 28 atoms in its primitive cell. On its own mesh of k-points, that structure's gap is 0.1 eV in r²SCAN (a full calculation may find another magnetic order, and a gap that differs by about 1 eV).", "The magnetic order is undecided, since the lowest states are too close to rank with confidence."]}, "run_times": {"relaxation_and_ground_state": ["The learned potential PET-MAD, first guess at the structure, which DFT may not use (28 atoms): 13 s on 4 vCPUs (AMD EPYC).", "r²SCAN single point, 36 runs (28 atoms): from 16 s (108 k-points, light settings) to 3.0 min (108 k-points, spin-polarised, light settings) on 4 vCPUs, summing to 51 min.", "r²SCAN single point, 10 runs (spin-polarised, light settings): from 17 s (28 atoms, 96 k-points) to 1.7 min (56 atoms, 54 k-points) on 16 vCPUs, summing to 7.9 min.", "r²SCAN single point, 4 runs (56 atoms, spin-polarised, light settings): from 4 s to 5 s (both of those: 48 k-points) on one H100 GPU, summing to 16 s.", "r²SCAN relaxation, 4 runs (28 atoms): from 4 s (312 k-points, 6 steps) to 8 s (312 k-points, spin-polarised, 6 steps) on one H100 GPU, summing to 23 s.", "r²SCAN relaxation, 2 runs (28 atoms): 39 s (162 k-points, 8 steps) and 2.6 min (60 k-points, spin-polarised, 7 steps) on 4 vCPUs.", "r²SCAN relaxation (28 atoms, 312 k-points, spin-polarised, 6 steps): 66 s on 16 vCPUs (AMD EPYC).", "r²SCAN single point, with its SCF unconverged, 4 runs (28 atoms, 108 k-points, spin-polarised, light settings): 9.2 to 13 min each on 4 vCPUs (Intel Xeon 6975P-C), summing to 46 min.", "r²SCAN single point, 4 runs (28 atoms, 108 k-points, spin-polarised, light settings): 2.2 to 5.8 min each on 16 vCPUs, summing to 17 min.", "r²SCAN single point, 2 runs (28 atoms, 108 k-points, spin-polarised, light settings): 5.6 to 6.6 min each on 4 vCPUs (Intel Xeon).", "r²SCAN single point, 2 runs (28 atoms, 108 k-points, spin-polarised, light settings): 41 to 55 s each on one H100 GPU.", "r²SCAN single point with band energies (28 atoms, 312 k-points, bands at 162 k-points, spin-polarised): 79 s on 16 vCPUs (AMD EPYC).", "Together these used 15 vCPU-hours and 2.3 min of an H100."]}}